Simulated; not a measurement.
{"formula": "Sn3(PO4)F3", "space_group": "R3", "property": "orbital make-up of the electronic states", "method": {"name": "r²SCAN, with Löwdin's projections of the states", "program": "our DFT code", "known_error": "In our tests on 61 crystals, our DFT code and VASP agreed within 0.05 eV on a centre and 1 point on a share nine times in ten, but another choice of orbitals often changes a share by 10 to 60% of itself, and typically moves a centre by 0.1 eV, or by 0.3 for an early metal's d and 0.7 for a metal's p."}, "notes": ["Our DFT code projects the states on free atoms' orbitals, made orthogonal by Löwdin's method, and our own script averages over energy, so counts and shares are approximate.", "A shell's centre is the mean energy of the middle 80% of its filled states, over all its element's atoms, and its marks are the means around their 10% and 90% points. Its count includes its share of the bonds, so a formally empty shell has one too.", "What a shell has below the lowest energy that is counted, as in the 2s bands of N, O and F, is left out, so its count can be short.", "Energies are from the valence-band top, and states are counted down to −12 eV, or −17 for Sn 5s. A shell may have gaps between its marks, so its centre is a mean and needn't be a level. Weight in a distant band can pull a mark far out, and the centre too.", "The shares of the highest filled and the lowest empty state are means over any states that are degenerate with them. Those within 0.3 eV can differ, since a flatter band nearby can outweigh that state.", "The rest of the states lies in shells that aren't named, such as most elements' outer s, or in no orbital, as between the atoms.", "These states are calculated without spin–orbit coupling, which would split Sn 5p.", "The remaining notes are on the crystal's structure and ground state.", "The gap in r²SCAN is typically 20 to 30% too narrow, by our tests."], "values": {"filled_shells": {"Sn 5s": {"electrons_per_atom": 1.7, "centre_eV": -3.1, "lower_mark_eV": -7.9, "upper_mark_eV": -0.1}, "Sn 5p": {"electrons_per_atom": 1.0, "centre_eV": -3.05, "lower_mark_eV": -6.3, "upper_mark_eV": -0.3}, "P 3p": {"electrons_per_atom": 1.0, "centre_eV": -5.69, "lower_mark_eV": -7.4, "upper_mark_eV": -3.4}, "O 2p": {"electrons_per_atom": 5.0, "centre_eV": -3.51, "lower_mark_eV": -7.2, "upper_mark_eV": -1.2}, "F 2p": {"electrons_per_atom": 5.6, "centre_eV": -4.09, "lower_mark_eV": -6.2, "upper_mark_eV": -2.7}}, "shares_within_0.3_eV_of_the_valence_band_top_percent": {"Sn 5s": 48, "O 2p": 22, "Sn 5p": 16, "F 2p": 12, "the rest": 2}, "shares_within_0.3_eV_of_the_conduction_band_bottom_percent": {"Sn 5p": 75, "F 2p": 5, "Sn 5s": 4, "O 2p": 3, "P 3p": 1, "the rest": 13}, "shares_of_the_highest_filled_state_percent": {"Sn 5s": 47, "O 2p": 22, "Sn 5p": 17, "F 2p": 12, "the rest": 2}, "shares_of_the_lowest_empty_state_percent": {"Sn 5p": 75, "F 2p": 5, "Sn 5s": 4, "O 2p": 3, "P 3p": 1, "the rest": 13}}, "structure": {"cell": {"a": 11.954, "c": 4.64}, "sites": [["Sn", "9b", 0.0961, 0.5487, 0], ["P", "3a", 0, 0, 0.8363], ["O", "3a", 0, 0, 0.5009], ["O", "9b", 0.0851, 0.9445, 0.9358], ["F", "9b", 0.1317, 0.3967, 0.0547]], "relaxed_in": "r²SCAN", "starting_structure": "a measured one from the Crystallography Open Database"}, "ground_state": {"method": "r²SCAN", "program": "our DFT code", "energy_above_hull_meV_per_atom": 0, "magnetic_order": "none"}, "run_times": {"this_property": ["Our DFT code, r²SCAN single point with density of states (11 atoms, 6×6×6 k-mesh, 13×13×13 k-mesh for the density of states): 27 s on 16 vCPUs (AMD EPYC)."]}}